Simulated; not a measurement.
{"formula": "La2Pd2Si", "space_group": "C2/c", "property": "Bader charges", "method": {"name": "r²SCAN, with Bader's analysis of the density", "program": "our DFT code", "known_error": "In our tests on over 100 crystals, our DFT code's and VASP's mean charges of an element differed by 0.01 e in the median, and by about 0.3 e at most, in perchlorates, where our DFT code's match a calculation with all the electrons."}, "notes": ["A Bader charge is not an oxidation state: in a salt it's usually smaller, and in an alloy it also counts how the atoms share the space.", "Our own script averages the atoms' charges, and gives any maximum of the density on a bond between two like atoms of a non-metal or metalloid to those atoms.", "Electrons between the atoms, as in an electride, count as an atom's unless the density has a maximum there."], "values": {"mean_charges_e": {"La": 1.4, "Pd": -0.99, "Si": -0.82}, "mean_basin_volumes_Å3": {"La": 22.0, "Pd": 21.9, "Si": 23.3}}, "structure": {"cell": {"a": 9.874, "b": 5.65, "c": 8.277, "beta": 105.81}, "sites": [["La", "8f", 0.1502, 0.1412, 0.1523], ["Pd", "8f", 0.1266, 0.3765, 0.4954], ["Si", "4e", 0, 0.6681, 0.25]], "relaxed_in": "r²SCAN", "starting_structure": "a calculated one from the Alexandria database"}, "ground_state": {"method": "r²SCAN", "program": "our DFT code", "energy_above_hull_meV_per_atom": 66, "magnetic_order": "none"}, "run_times": {"this_property": ["Our DFT code, r²SCAN single point with Bader charges (10 atoms, 405 k-points): 16 s on 16 vCPUs (AMD EPYC)."]}}